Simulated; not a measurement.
{"formula": "HfZr2Pt4Sb4", "space_group": "I-42m", "property": "infrared spectrum", "method": {"name": "r²SCAN, from the harmonic vibrations at Γ and the Born charges", "program": "dft", "known_error": "In our tests of r²SCAN on 200 measured infrared and Raman lines of 41 crystals, half of the frequencies were within 1.6% and nine in ten within 7%, soft ones worst, but no intensity was compared with a measurement."}, "notes": ["By symmetry, the optical modes are 3A1 + 2B1, seen in Raman spectra alone; 5B2 + 9E, seen in both Raman and infrared spectra; and 2A2, seen in neither.", "Only a few kinds of bond are examined in naming a mode's motion, so it may also stretch others.", "The lines are at their harmonic, transverse frequencies. Stability away from Γ wasn't calculated. Intensities are areas, averaged over directions and for a mole of the formula as it's written. A relative one has the largest as 100, and is null where symmetry forbids the line. Brackets give the direction of the field that is absorbed. Only the main shares of the kinetic energy are given.", "The values leave out spin–orbit coupling.", "The remaining notes are on the crystal's structure and ground state.", "With spin–orbit coupling a gap in r²SCAN is usually too narrow, so it needn't be nearer the real one than the gap without."], "caution": "Some of these results are doubtful; see the notes after them.", "values": {"infrared_active_lines": 14, "strongest_line_cm-1": 167, "its_intensity_km_per_mol": 327, "total_intensity_km_per_mol": 1200, "highest_polar_longitudinal_frequency_cm-1": 231, "lines": [{"frequency_cm-1": 92, "symmetry": "E (⊥ c)", "relative_intensity": 1, "raman_active": true, "kinetic_energy": "Pt 69%, Sb 29%"}, {"frequency_cm-1": 94, "symmetry": "E (⊥ c)", "relative_intensity": 4, "raman_active": true, "kinetic_energy": "Pt 71%, Hf 15%"}, {"frequency_cm-1": 103, "symmetry": "B1", "relative_intensity": null, "raman_active": true, "kinetic_energy": "Pt 94%"}, {"frequency_cm-1": 104, "symmetry": "A1", "relative_intensity": null, "raman_active": true, "kinetic_energy": "Pt 52%, Sb 48%"}, {"frequency_cm-1": 111, "symmetry": "A2", "relative_intensity": null, "raman_active": false, "kinetic_energy": "Pt 80%, Sb 20%"}, {"frequency_cm-1": 113, "symmetry": "E (⊥ c)", "relative_intensity": 2, "raman_active": true, "kinetic_energy": "Sb 63%, Pt 23%"}, {"frequency_cm-1": 114, "symmetry": "B2 (∥ c)", "relative_intensity": 0, "raman_active": true, "kinetic_energy": "Pt 81%"}, {"frequency_cm-1": 121, "symmetry": "B2 (∥ c)", "relative_intensity": 0, "raman_active": true, "kinetic_energy": "Sb 60%, Hf 21%, Zr 18%"}, {"frequency_cm-1": 130, "symmetry": "E (⊥ c)", "relative_intensity": 1, "raman_active": true, "kinetic_energy": "Sb 57%, Pt 15%", "motion": "stretches Pt–Sb"}, {"frequency_cm-1": 133, "symmetry": "A1", "relative_intensity": null, "raman_active": true, "kinetic_energy": "Pt 97%"}, {"frequency_cm-1": 138, "symmetry": "E (⊥ c)", "relative_intensity": 9, "raman_active": true, "kinetic_energy": "Sb 58%, Zr 28%"}, {"frequency_cm-1": 156, "symmetry": "A1", "relative_intensity": null, "raman_active": true, "kinetic_energy": "Pt 51%, Sb 49%", "motion": "stretches Pt–Sb"}, {"frequency_cm-1": 157, "symmetry": "B2 (∥ c)", "relative_intensity": 14, "raman_active": true, "kinetic_energy": "Sb 56%, Pt 25%, Hf 19%", "motion": "stretches Pt–Sb"}, {"frequency_cm-1": 167, "symmetry": "E (⊥ c)", "relative_intensity": 100, "raman_active": true, "kinetic_energy": "Sb 63%, Pt 34%", "motion": "stretches Pt–Sb"}, {"frequency_cm-1": 170, "symmetry": "B2 (∥ c)", "relative_intensity": 79, "raman_active": true, "kinetic_energy": "Pt 42%, Hf 36%, Sb 15%"}, {"frequency_cm-1": 174, "symmetry": "A2", "relative_intensity": null, "raman_active": false, "kinetic_energy": "Sb 80%, Pt 20%", "motion": "stretches Pt–Sb"}, {"frequency_cm-1": 181, "symmetry": "E (⊥ c)", "relative_intensity": 89, "raman_active": true, "kinetic_energy": "Hf 36%, Sb 33%, Pt 23%"}, {"frequency_cm-1": 205, "symmetry": "B1", "relative_intensity": null, "raman_active": true, "kinetic_energy": "Zr 94%"}, {"frequency_cm-1": 213, "symmetry": "E (⊥ c)", "relative_intensity": 38, "raman_active": true, "kinetic_energy": "Zr 65%, Sb 22%"}, {"frequency_cm-1": 221, "symmetry": "B2 (∥ c)", "relative_intensity": 30, "raman_active": true, "kinetic_energy": "Zr 64%, Sb 31%"}, {"frequency_cm-1": 231, "symmetry": "E (⊥ c)", "relative_intensity": 0, "raman_active": true, "kinetic_energy": "Zr 63%, Sb 32%"}]}, "structure": {"cell": {"a": 6.37, "c": 12.532}, "sites": [["Hf", "2a", 0, 0, 0], ["Zr", "4d", 0, 0.5, 0.25], ["Pt", "8i", 0.2342, 0.2342, 0.1298], ["Sb", "4c", 0, 0.5, 0], ["Sb", "4e", 0, 0, 0.2661]], "relaxed_in": "r²SCAN", "starting_structure": "a calculated one from the Open Quantum Materials Database"}, "ground_state": {"method": "r²SCAN", "program": "dft", "energy_above_hull_meV_per_atom": 0, "magnetic_order": "none"}, "notes_on_the_results": {"notes": ["The second strongest line, at 181 cm⁻¹, is 89% as strong as the strongest, so a small error could make them change places.", "The Born charges, as means over directions and each element's atoms, are 2.86 for Hf, 2.27 for Zr, −3.07 for Pt and 1.22 for Sb. A line's dipole needn't follow from the mean Born charges, since their principal values run from 0.70 to 1.58 for Sb.", "The remaining notes are on the crystal's structure and ground state.", "Without spin–orbit coupling, a narrow gap in r²SCAN of a compound of Sb, Te, Hg or Tl can be too wide as well as too narrow."]}, "run_times": {"this_property": ["r²SCAN DFPT Γ-point phonons, permittivity and Born charges with their ground state (11 atoms, 75 k-points, further k-points of its own for the field's response): 56 s on 16 vCPUs (AMD EPYC)."]}}